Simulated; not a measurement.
{"formula": "SmCoGe", "space_group": "Pnma", "property": "plasma frequency and Fermi velocity", "method": {"name": "r²SCAN", "program": "Our DFT code and BoltzTraP2 26.3.1", "known_error": "In our tests on 28 metals, its plasma frequencies missed the measured ones by 13% in the median and were mostly too high, most of all in the magnets Fe and FeSn, at 1.7 and 2.6 times the measured."}, "notes": ["BoltzTraP2 interpolated the bands from 5317 irreducible k-points. The sums over the Fermi surface are at 300 K, without spin–orbit coupling. The plasma frequency is Drude's, unscreened. All electrons are taken to have one mean free path λ, which isn't calculated. Correlations that make electrons heavier are left out.", "These are the figures of the magnetic order that is given, and can change much with that order.", "The remaining notes are on the crystal's structure and ground state.", "A real form can lie above another if it is made at high pressure or temperature. DFT can also misrank two forms, as r²SCAN puts rutile above anatase, and hcp Co above bcc.", "Sm is calculated as trivalent, with its 4f electrons held in the core, so their moment and levels are left out. Its PAW file is pslibrary's, regenerated with an added f projector that was set by agreement with VASP.", "r²SCAN puts the magnetic metals Cr, Fe and Co too low in energy beside many of their compounds, so one that has been made can seem unstable, most of all where that element is among its competing phases.", "A non-collinear magnetic order, of which none was calculated, may be lower.", "r²SCAN can give a metal moments that are too large, or that the real one lacks, and can choose the wrong order."], "caution": "The crystal's structure or ground state is in some doubt; see the notes after the results.", "values": {"plasma_frequency_eV": 1.58, "rms_fermi_velocity_1e5_m_per_s": 1.62, "resistivity_times_mean_free_path_1e-16_ohm_m2": 36.2, "lowest_plasma_frequency_eV": 1.34, "highest_plasma_frequency_eV": 1.84, "resistivity_times_mean_free_path_along_best_axis_1e-16_ohm_m2": 28.6, "resistivity_times_mean_free_path_along_worst_axis_1e-16_ohm_m2": 47.7}, "structure": {"cell": {"a": 7.238, "b": 4.389, "c": 6.997}, "sites": [["Sm", "4c", 0.026, 0.25, 0.1948], ["Co", "4c", 0.3491, 0.25, 0.929], ["Ge", "4c", 0.1955, 0.25, 0.6053]], "relaxed_in": "r²SCAN", "starting_structure": "a calculated one from the Materials Project"}, "ground_state": {"method": "r²SCAN", "program": "our DFT code", "energy_above_hull_meV_per_atom": 59, "magnetic_order_without_4f_moments": "antiferromagnetic"}, "notes_on_the_results": {"notes": ["The plasma frequency is 1.84 eV along a, 1.53 along c and 1.34 along b, with a root mean square of 1.58. On their own k-mesh, these sums have 0.67 states per eV and atom at the Fermi level.", "The resistivity times λ is 28.6 × 10⁻¹⁶ Ω m² along a, 37.0 along c and 47.7 along b, with a harmonic mean of 36.2.", "The remaining notes are on the crystal's structure and ground state.", "Another structure of this formula, one built by analogy with a form of CeCoGe, in space group P4/nmm, lies 47 meV per atom below the crystal."]}, "run_times": {"this_property": ["Our DFT code, r²SCAN single point with band energies, 18 runs (12 atoms, 384 k-points, spin-polarised): from 42 s (bands at 320 k-points) to 2.0 min (bands at 656 k-points) on 16 vCPUs, summing to 20 min.", "BoltzTraP2, band interpolation and Boltzmann transport, 4 runs (12 atoms, 12 bands): from 4 s (95 irreducible k-points) to 17 s (1,870 irreducible k-points) on 4 vCPUs (AMD EPYC), summing to 30 s.", "BoltzTraP2, band interpolation and Boltzmann transport (12 atoms, 12 bands, 5,317 irreducible k-points): 70 s on 32 vCPUs (AMD EPYC).", "Together these used 6.1 vCPU-hours."]}}